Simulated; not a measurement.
{"formula": "LaNiIrO6", "space_group": "P312", "property": "band gap and magnetic moments under pressure", "method": {"name": "r²SCAN+U (U = 2.4 eV on Ni), from cells of slightly less and more volume with the shape and atoms relaxed, at 0 K", "program": "dft", "known_error": "In our tests of r²SCAN on nine mostly stiff crystals without moments, the gap's dE/d ln V was on average 1.0 eV from the measured one and its dE/dP 7 meV per GPa, though a soft crystal's error per GPa can be many times that, and those tests say nothing of a magnet's slopes."}, "notes": ["The slopes leave out spin–orbit coupling, which can change them.", "The remaining notes are on the crystal's structure and ground state.", "With spin–orbit coupling a gap in r²SCAN+U is usually too narrow, so it needn't be nearer the real one than the gap without.", "The magnetic orders were compared without spin–orbit coupling, which is strong on Ir, and can change which is lowest.", "r²SCAN+U can choose the wrong magnetic order, or give one to a crystal that really has none."], "caution": "Some of these results are doubtful; see the notes after them.", "values": {"gap_slope_with_pressure_meV_per_GPa": -3.7, "gap_slope_with_log_volume_eV": 0.51, "least_direct_gap_slope_with_log_volume_eV": 0.98, "log_moment_slope_with_log_volume": 0.59, "hydrostatic_bulk_modulus_GPa": 137}, "structure": {"cell": {"a": 5.102, "c": 5.193}, "sites": [["La", "1a", 0, 0, 0], ["Ni", "1d", "1/3", "2/3", 0.5], ["Ir", "1f", "2/3", "1/3", 0.5], ["O", "6l", 0.3718, 0.0044, 0.7056]], "relaxed_in": "r²SCAN+U (U = 2.4 eV on Ni)", "starting_structure": "a calculated one from the Alexandria database"}, "ground_state": {"method": "r²SCAN+U", "program": "dft", "energy_above_hull_meV_per_atom": 42, "band_gap_eV": 0.63, "band_gap_with_spin_orbit_eV": 0.52, "magnetic_order": "antiferromagnetic", "kind_of_order_is_decided_in_this_method": false}, "notes_on_the_results": {"notes": ["With 2% less and more volume (steps of 0.02 in ln V), and the shape and atoms relaxed, in the same magnetic order, the pressure changes by +2.87 and −2.63 GPa, which is a bulk modulus of 137 GPa. Each 1% of volume changes a by 0.27% and c by 0.47%.", "The r²SCAN+U gap changes by −14 meV when squeezed and by +7 meV when stretched, so dE/d ln V is 0.51 eV and dE/dP is −3.7 meV per GPa. The two sides differ, so that slope is rough.", "The least direct gap changes by −22 meV when squeezed and by +18 meV when stretched, so its dE/d ln V is 0.98 eV and its dE/dP is −7.1 meV per GPa.", "The integral of the spin density's size, which is 0.45 μB per atom, changes by −1.17% when squeezed and by +1.18% when stretched, so d ln m/d ln V is 0.59.", "In this method a strain lowers the structure's energy, so it is mechanically unstable, and these results are for it with its symmetry kept.", "A slope of under 1 eV in the volume is within the method's error, so even its sign is unsure.", "The remaining notes are on the crystal's structure and ground state.", "The magnetic order is undecided, since the states that were compared may fill their orbitals differently.", "In its magnetic order, a distortion strains the crystal by up to 1.6% and shifts atoms by up to 0.06 Å, which is averaged out in the structure that is given.", "The crystal has moments on Ir, which has no U, and in our tests on such compounds the gap in r²SCAN+U was typically a third of HSE06's."]}, "run_times": {"this_property": ["r²SCAN+U relaxation in a fixed cell, 7 runs (18 atoms, 168 k-points, spin-polarised): from 37 s (2 steps) to 90 s (7 steps) on 16 vCPUs (AMD EPYC), summing to 7.6 min.", "r²SCAN+U single point with band energies, 3 runs (18 atoms, 168 k-points, spin-polarised): from 32 s (bands at 47 k-points) to 37 s (bands at 69 k-points) on 16 vCPUs (AMD EPYC), summing to 1.8 min.", "Together these used 2.5 vCPU-hours."]}}